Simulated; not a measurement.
{"fragment": "SiH3SiH2", "formula": "Si2H5", "covered_by": "SiCl*, 6 in the cell, or 5.4 a nm²", "face": "CoSi₂(111)", "about": "Part of a network of reactions for the thermal atomic layer deposition of CoSi2 on itself. The slab was cut from the crystal at rev-vdW-DF2's lattice (a = 5.349 Å), and is 10.7 Å thick, with its lowest 50% of atoms held and Si outermost. In rev-vdW-DF2 it had the lowest surface energy of 18 endings of 9 low-index faces that aren't polar, each in its smallest cell, at chemical potentials midway between those of the film's equilibria with its two neighbouring solids. In rev-vdW-DF2's tests of this slab with Cl, CO and an adatom, a finer k-mesh than the energies' moved an energy of adsorption by up to 0.02 eV (1.6%), a wider cell (where the site was the same) by 0.01 eV (1.2%), and more held layers by 0.09 eV (7.5%), where the percentages are of those energies' mean size.", "method": "Plane-wave PAW DFT in our DFT code. rev-vdW-DF2 made the structures and vibrations, from starts that learned potentials proposed, and r²SCAN+rVV10, optB88-vdW and RPBE are single points on those structures. optB88-vdW is close kin to rev-vdW-DF2, so their agreement shows little. RPBE has no dispersion, so it binds large fragments too weakly, to the slab and to each other. A star marks what is adsorbed. Energies are electronic, with no zero-point energy unless they say so. PET-MAD ran with D3 dispersion. The slab is Co36Si72, with its lowest 54 atoms held, in a cell of 1.12 nm² by 27.5 Å, with a dipole correction. Its k-mesh is 2×2 shifted for structures and 3×3 shifted for energies, which are extrapolated from a Gaussian smearing of 0.2 eV. Each energy had a search for lower electronic states. rev-vdW-DF2's also tested for a magnet, and the other methods have spin only where it found one. In a bond or a structure the slab's atoms are marked (s) and the layer's (l), and z is from the slab's highest atom under the layer alone. Atoms count as bonded within 1.22 times the sum of their covalent radii plus 0.1 Å, and hollows of different stacking aren't told apart. Wavenumbers are with the slab held still, so by the reduced mass the stretch of a bond to one of its atoms is too low, by up to about half where that atom is much the lighter. The layer is held still too, so the stretch of a heavy atom's bond to one of its light atoms can be several times too low. The layer's copies are spectators, and whatever the equation names is added to them. Every structure has that same count, which stay whole on the slab but are arranged anew, and its energy is taken against the layer alone, as its own search arranged it, which needn't be the lowest way. What is added can squeeze the spectators into the rest of a small cell, which can cost more than on a wide face at this coverage. Only a metal atom that is added, bare or in a complex, may bond to spectators, and not if one of its ligands is their like. Any other bond to one counts as another species, and so as another step. Whether such a layer would form, or last at a process's temperature, isn't tested here.", "the_layer_alone_in_rev-vdW-DF2": {"copies_by_their_bonds": {"Si to 1 Co and 2 Si": 6}, "contacts_of_bonding_length_between_copies": {"Si–Si": 6}}, "known_errors": ["Against 9 binding energies of H, O and small molecules on Ru, Rh and Ir, derived from measurements, the mean absolute error was 0.33 eV (29% of the mean size) in rev-vdW-DF2, 0.49 (43%) in r²SCAN+rVV10, 0.33 (29%) in optB88-vdW and 0.29 (25%) in RPBE. In rev-vdW-DF2, all of them were too strong. RPBE's error is mostly that of NH₃ and two alkanes, which it binds too weakly or not at all. In rev-vdW-DF2, 7 differences between them of over 0.2 eV (0.61 on average) were 25% off, and 100% had the right sign. So rev-vdW-DF2 missed our pass mark (0.2 eV and 25%, with differences under 50% off and 85% right in sign). Trends between faces are barely tested. No measured case had a halogen, a precursor or a large ligand, or was on Mo or a compound.", "That check is of clean faces. Among spectators only two values were checked, water's binding among O on Ru and CO's barrier to burning among O on Rh (with 0.44 of a layer, against the measured 0.5), and the mean absolute error was 0.18 eV (20% of the mean size) in rev-vdW-DF2, 0.33 (37%) in r²SCAN+rVV10, 0.18 (21%) in optB88-vdW and 0.27 (30%) in RPBE. These are too few for a pass.", "A lower arrangement may exist. A fragment that is no step's reactant has seldom had such a start.", "Of 161 random states and tops on covered faces, a search twice as long from another seed found one lower by over 0.1 eV for 29 (18%), by 1.12 eV at most, and only a higher one for 25. It found one for 1 of the 2 that had none.", "In 14 random cases with no spin in the narrower cells, VASP's r²SCAN+rVV10 gave the saddles' heights over their two ends within 0.008 eV of this program's on average (1.0% of their mean size), and 0.04 eV at worst."], "search": "The learned potential PET-MAD relaxed 65 starts, and then 32 changes to the lowest. One more had DFT's state on the clean face, held while the spectators settled. Some were set aside, as a spectator broke up (17 starts); it bonded to a spectator (5 starts); it broke up (4 starts); a spectator rose out of contact with the slab (1 start). Another learned potential relaxed the lowest again. DFT relaxed 4 of the proposed structures.", "reaction": "2 SiH4(g) → SiH3SiH2* + 1.5 H2(g)", "its_energy_eV": {"covered": {"rev-vdW-DF2": -0.85, "r²SCAN+rVV10": -0.98, "optB88-vdW": -0.8, "RPBE": 0.26, "range": "1.24 eV, 172% of their mean size (0.18 eV without RPBE)", "signs": "differ, but only by RPBE's"}, "clean": {"rev-vdW-DF2": -1.31, "r²SCAN+rVV10": -1.72, "optB88-vdW": -1.04, "RPBE": -0.53}}, "rise_from_the_clean_face_eV": {"rev-vdW-DF2": 0.46, "r²SCAN+rVV10": 0.74, "optB88-vdW": 0.25, "RPBE": 0.79, "range": "0.54 eV, 96% of their mean size (0.49 eV without RPBE)", "signs": "agree"}, "in_rev-vdW-DF2": {"bonded": "Si to 1 Co and 3 Si", "bonded_on_the_clean_face": "Si to 1 Co and 1 Si (×2); H to 1 Co and 1 Si", "bonds_to_the_slab_Å": {"Si1–Co(s)": [2.36], "Si1–Si(s)": [2.79, 2.88, 2.92]}, "own_bonds_Å": {"Si1–H2": 1.51, "Si1–H3": 1.51, "Si1–Si4": 2.38, "Si4–H5": 1.5, "Si4–H6": 1.5, "Si4–H7": 1.49}, "bader_charge_e": 0.05, "bader_charges_e": {"Si1": 1.3, "H2": -0.62, "H3": -0.63, "Si4": 1.93, "H5": -0.65, "H6": -0.64, "H7": -0.65}, "work_function_eV": {"the_layer_alone": 4.97, "with_it": 4.96}, "wavenumbers_cm-1": "43 69 114 139 146 237 370 398 462 485 677 697 820 883 898 903 2068 2070 2123 2141 2154", "to_the_nearest_spectators_Å": ["H2–Cl(l) 2.86", "H3–Cl(l) 2.91", "H5–Cl(l) 3.32"], "structure_Å": "Si1 0.00 0.00 1.78; H2 -1.16 0.73 2.40; H3 -0.17 -1.40 2.30; Si4 1.84 0.75 3.09; H5 2.37 2.08 2.65; H6 1.30 0.89 4.48; H7 2.97 -0.23 3.12; Co(s) -0.11 0.05 -0.58; Si(s) 1.82 -1.01 -0.09; Si(s) -0.08 2.25 -0.08; Si(s) -1.98 -1.02 -0.05; Cl(l) -1.89 3.32 3.37; Cl(l) 1.81 -3.22 3.42; Cl(l) 5.41 3.22 3.34"}, "doubts": ["Some of these results are doubtful; see the notes after them."], "notes_on_the_results": {"doubts": ["In rev-vdW-DF2 1 of 4 starts of SiH3SiH2* didn't stay as they were. The lowest of those became SiH2SiH2* + H*, 0.05 eV above the given state, which may be short-lived.", "SiH3SiH2* on the clean face is 0.34 eV higher in rev-vdW-DF2 in the lowest pose found with no bond past the usual limit."]}, "run_times": ["a search for a fragment's layers with the learned potential PET-MAD (144 atoms): 2,757 s on 16 vCPUs (AMD EPYC).", "anneals by molecular dynamics, and relaxations with a learned potential, and not DFT (120 atoms): 123 s on one shared H100.", "relaxations with a learned potential, and not DFT, 2 runs (120 to 127 atoms): 1 s each on one shared H100.", "rev-vdW-DF2 relaxation of a slab in our DFT code, 7 runs (120 to 127 atoms): 65 to 177 s each on 16 vCPUs (AMD EPYC, Intel Xeon).", "rev-vdW-DF2 single point on a slab in our DFT code, with a search for lower electronic states, 4 runs (120 to 127 atoms): 75 to 419 s each on 16 vCPUs (AMD EPYC, Intel Xeon).", "a search for a fragment's poses with the learned potential PET-MAD (115 atoms): 325 s on 16 vCPUs (AMD EPYC).", "a search for a fragment's poses among spectators with the learned potential PET-MAD (127 atoms): 765 s on 16 vCPUs (Intel Xeon).", "a search for spectators' places around a held fragment with the learned potential PET-MAD (127 atoms): 324 s on 16 vCPUs (AMD EPYC).", "r²SCAN+rVV10 single point on a slab in our DFT code, with a search for lower electronic states, 2 runs (120 to 127 atoms): 157 to 599 s each on 16 vCPUs (AMD EPYC, Intel Xeon).", "optB88-vdW single point on a slab in our DFT code, with a search for lower electronic states, 2 runs (120 to 127 atoms): 83 to 107 s each on 16 vCPUs (AMD EPYC, Intel Xeon).", "RPBE single point on a slab in our DFT code, with a search for lower electronic states, 2 runs (120 to 127 atoms): 60 to 145 s each on 16 vCPUs (AMD EPYC, Intel Xeon).", "rev-vdW-DF2 force constants of an adsorbate by finite differences in our DFT code, 2 runs (127 atoms): 265 to 2,103 s each on 16 vCPUs (AMD EPYC, Intel Xeon)."]}